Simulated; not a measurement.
{"formula": "LaYS3", "space_group": "P2_1/m", "property": "electric field gradients and quadrupole couplings", "method": {"name": "r²SCAN", "program": "dft", "known_error": "In our tests on 74 crystals, 83 quadrupole couplings of various elements lay typically 10% from the measured ones, and within 25% four times in five, though small ones can be far off."}, "notes": ["The gradients are for atoms at rest. Vzz is the tensor's principal value of largest size. A coupling is the size of eQVzz/h, for the isotope's tabulated quadrupole moment Q (Stone, IAEA, INDC(NDS)-0833, 2021). A site's number counts its element's sites in the structure's order.", "The remaining notes are on the crystal's structure and ground state.", "The gap in r²SCAN is typically 20 to 30% too narrow, by our tests."], "caution": "Some of these results are doubtful; see the notes after them.", "structure": {"cell": {"a": 11.136, "b": 4.028, "c": 21.773, "beta": 101.27}, "sites": [["La", "2e", 0.0912, 0.25, 0.364], ["La", "2e", 0.1998, 0.25, 0.0369], ["La", "2e", 0.309, 0.25, 0.2332], ["La", "2e", 0.698, 0.25, 0.2668], ["Y", "2e", 0.03, 0.25, 0.8502], ["Y", "2e", 0.1799, 0.25, 0.5462], ["Y", "2e", 0.4469, 0.25, 0.9165], ["Y", "2e", 0.523, 0.25, 0.5876], ["S", "2e", 0.0372, 0.25, 0.2297], ["S", "2e", 0.1249, 0.25, 0.663], ["S", "2e", 0.255, 0.25, 0.8233], ["S", "2e", 0.3636, 0.25, 0.4644], ["S", "2e", 0.453, 0.25, 0.134], ["S", "2e", 0.4935, 0.25, 0.7202], ["S", "2e", 0.6438, 0.25, 0.0137], ["S", "2e", 0.6575, 0.25, 0.4016], ["S", "2e", 0.7484, 0.25, 0.6732], ["S", "2e", 0.795, 0.25, 0.8649], ["S", "2e", 0.914, 0.25, 0.5363], ["S", "2e", 0.9423, 0.25, 0.0565]], "relaxed_in": "r²SCAN", "starting_structure": "a calculated one from the Materials Project"}, "values": {"sites": {"La1": {"Vzz_1e21_V_per_m2": 7.55, "asymmetry": 0.04, "Vzz_axis": "at 79° to its shortest bond (to S)", "isotope": "139La", "quadrupole_coupling_size_MHz": 37.6, "highest_NQR_line_MHz": 8.06}, "La2": {"Vzz_1e21_V_per_m2": 2.9, "asymmetry": 0.01, "Vzz_axis": "at 45° to its shortest bond (to S)", "isotope": "139La", "quadrupole_coupling_size_MHz": 14.5, "highest_NQR_line_MHz": 3.1}, "La3": {"Vzz_1e21_V_per_m2": -5.97, "asymmetry": 0.76, "Vzz_axis": "at 24° to its shortest bond (to S)", "isotope": "139La", "quadrupole_coupling_size_MHz": 29.7, "highest_NQR_line_MHz": 5.98}, "La4": {"Vzz_1e21_V_per_m2": 8.76, "asymmetry": 0.51, "Vzz_axis": "at 87° to its shortest bond (to S)", "isotope": "139La", "quadrupole_coupling_size_MHz": 43.7, "highest_NQR_line_MHz": 9.1}, "Y1": {"Vzz_1e21_V_per_m2": -3.13, "asymmetry": 0.97}, "Y2": {"Vzz_1e21_V_per_m2": -2.94, "asymmetry": 0.13}, "Y3": {"Vzz_1e21_V_per_m2": 3.44, "asymmetry": 0.94}, "Y4": {"Vzz_1e21_V_per_m2": -2.59, "asymmetry": 0.23}, "S1": {"Vzz_1e21_V_per_m2": -2.1, "asymmetry": 0.37, "isotope": "33S", "quadrupole_coupling_size_MHz": 3.52, "highest_NQR_line_MHz": 1.8}, "S2": {"Vzz_1e21_V_per_m2": -2.96, "asymmetry": 0.48, "isotope": "33S", "quadrupole_coupling_size_MHz": 4.97, "highest_NQR_line_MHz": 2.58}, "S3": {"Vzz_1e21_V_per_m2": 2.05, "asymmetry": 0.88, "isotope": "33S", "quadrupole_coupling_size_MHz": 3.44, "highest_NQR_line_MHz": 1.93}, "S4": {"Vzz_1e21_V_per_m2": -3.14, "asymmetry": 0.44, "isotope": "33S", "quadrupole_coupling_size_MHz": 5.27, "highest_NQR_line_MHz": 2.72}, "S5": {"Vzz_1e21_V_per_m2": -3.37, "asymmetry": 0.89, "isotope": "33S", "quadrupole_coupling_size_MHz": 5.65, "highest_NQR_line_MHz": 3.18}, "S6": {"Vzz_1e21_V_per_m2": -1.49, "asymmetry": 0.66, "isotope": "33S", "quadrupole_coupling_size_MHz": 2.5, "highest_NQR_line_MHz": 1.34}, "S7": {"Vzz_1e21_V_per_m2": -3.58, "asymmetry": 0.3, "isotope": "33S", "quadrupole_coupling_size_MHz": 6.01, "highest_NQR_line_MHz": 3.05}, "S8": {"Vzz_1e21_V_per_m2": -3.63, "asymmetry": 0.22, "isotope": "33S", "quadrupole_coupling_size_MHz": 6.1, "highest_NQR_line_MHz": 3.07}, "S9": {"Vzz_1e21_V_per_m2": 1.83, "asymmetry": 0.89, "isotope": "33S", "quadrupole_coupling_size_MHz": 3.07, "highest_NQR_line_MHz": 1.73}, "S10": {"Vzz_1e21_V_per_m2": -4.03, "asymmetry": 0.16, "isotope": "33S", "quadrupole_coupling_size_MHz": 6.75, "highest_NQR_line_MHz": 3.39}, "S11": {"Vzz_1e21_V_per_m2": -2.11, "asymmetry": 0.66, "isotope": "33S", "quadrupole_coupling_size_MHz": 3.54, "highest_NQR_line_MHz": 1.9}, "S12": {"Vzz_1e21_V_per_m2": -2.44, "asymmetry": 0.43, "isotope": "33S", "quadrupole_coupling_size_MHz": 4.1, "highest_NQR_line_MHz": 2.11}}}, "ground_state": {"method": "r²SCAN", "program": "dft", "energy_above_hull_meV_per_atom": 0, "magnetic_order": "none"}, "notes_on_the_results": {"notes": ["Where the asymmetry is near 1, Vzz's sign and axis say little."]}, "run_times": {"this_property": ["r²SCAN single point with electric field gradients (40 atoms, 48 k-points): 23 s on 16 vCPUs (AMD EPYC)."]}}